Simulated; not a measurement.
{"formula": "ScNbCo2Sb2", "space_group": "Pmn2_1", "property": "elastic stiffness", "method": {"name": "r²SCAN, from the stresses under strains of about 1% with the atoms relaxed, at 0 K", "program": "dft", "known_error": "In our tests of r²SCAN on semiconductors and insulators without moments, the bulk modulus was typically 6% from the measured one (167 crystals), and the shear modulus 4%, mostly too high (57)."}, "notes": ["The constants are the independent ones, in Voigt's notation, with x along a and y in the plane of a and b.", "The first three moduli are a polycrystal's, as Hill's means of Reuss's and Voigt's bounds, and they give the sound speeds and the Debye temperature. The hydrostatic bulk modulus is a single crystal's, in the limit of zero pressure. The minimum conductivity is Cahill's estimate of what vibrations alone would carry in the same solid fully disordered, at high temperature, and isn't the crystal's.", "An elastically stable crystal can still have unstable vibrations.", "The values leave out spin–orbit coupling.", "The remaining notes are on the crystal's structure and ground state.", "r²SCAN puts the magnetic metals Cr, Fe and Co too low in energy beside many of their compounds, so one that has been made can seem unstable, most of all where that element is among its competing phases."], "caution": "The crystal's structure or ground state is in some doubt; see the notes after the results.", "structure": {"cell": {"a": 4.23, "b": 8.453, "c": 5.98}, "sites": [["Sc", "2a", 0, 0.1239, 0], ["Nb", "2a", 0, 0.6253, 0.0172], ["Co", "2a", 0, 0.3851, 0.2729], ["Co", "2a", 0, 0.86, 0.2432], ["Sb", "2a", 0, 0.123, 0.4998], ["Sb", "2a", 0, 0.6274, 0.5187]], "relaxed_in": "r²SCAN", "starting_structure": "a calculated one from the Open Quantum Materials Database"}, "values": {"bulk_modulus_GPa": 142, "shear_modulus_GPa": 85.0, "young_modulus_GPa": 213, "poisson_ratio": 0.25, "elastically_stable": true, "elastic_constants_GPa": {"C11": 253, "C12": 101, "C13": 73.9, "C22": 248, "C23": 74.3, "C33": 280, "C44": 76.0, "C55": 74.7, "C66": 102}, "density_g_per_cm3": 7.75, "hydrostatic_bulk_modulus_GPa": 142, "bulk_modulus_bounds_GPa": [142, 142], "shear_modulus_bounds_GPa": [84.0, 86.0], "universal_anisotropy_index": 0.12, "bulk_over_shear_modulus": 1.67, "young_moduli_along_x_y_z_GPa": [204, 200, 249], "linear_compressibilities_along_x_y_z_per_TPa": [2.32, 2.38, 2.32], "longitudinal_sound_speed_km_per_s": 5.74, "transverse_sound_speed_km_per_s": 3.31, "mean_sound_speed_km_per_s": 3.68, "debye_temperature_K": 419, "minimum_lattice_thermal_conductivity_W_per_m_K": 1.0}, "ground_state": {"method": "r²SCAN", "program": "dft", "energy_above_hull_meV_per_atom": 10, "magnetic_order": "none"}, "notes_on_the_results": {"notes": ["The remaining notes are on the crystal's structure and ground state.", "The crystal lies 10 meV per atom above another structure of this formula, one from our own calculations in space group I-42d.", "Without spin–orbit coupling, a narrow gap in r²SCAN of a compound of Sb, Te, Hg or Tl can be too wide as well as too narrow."]}, "run_times": {"this_property": ["r²SCAN relaxation in a fixed cell for the elastic constants, 6 runs (12 atoms, 240 k-points, 4 steps): 35 to 47 s each on 16 vCPUs (AMD EPYC), summing to 4.0 min."]}}